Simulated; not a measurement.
{"formula": "MnFe2Ru", "space_group": "I4/mmm", "property": "optical response and colour of a metal", "method": {"name": "r²SCAN", "program": "dft", "known_error": "In our tests on 21 metals, its reflectance near 633 nm missed the measured one by 4 percentage points in the median, but by 19 to 28 in copper, TiN and AuAl₂, and in an earlier test by 38 in VN."}, "notes": ["The spectrum is that of independent particles, without local fields or spin–orbit coupling. The free electrons' damping isn't calculated, but taken as 0.1 eV. The transitions between bands are smeared by 0.1 eV, and their lifetimes, which would smooth peaks and dips, are left out.", "A reflectance is a flat surface's at normal incidence, and the colour is that of its mirror reflection in daylight. They and ε are means over polarisations. The film is free-standing and has that mean ε, and the sunlight is AM1.5G. The sphere is far smaller than the wavelength, and a value for a range is a mean over photon energy.", "These are the figures of the magnetic order that is given, and can change much with that order. The plasma energy and colour can be far off if the moments are false.", "The lowest plasmon is taken as the first energy at which ε₁ rises through zero with an ε₂ under 2, or under 5 if that zero is sharp. The strongest peak of energy loss can lie far higher. Over 8 eV ε₁ often grazes zero, so the plasmon can be many eV wide, and another zero could have counted. Its energy hasn't been tested against measurement.", "The remaining notes are on the crystal's structure and ground state.", "r²SCAN puts the magnetic metals Cr, Fe and Co too low in energy beside many of their compounds, so one that has been made can seem unstable, most of all where that element is among its competing phases.", "r²SCAN can give a metal moments that are too large, or that the real one lacks, and can choose the wrong order."], "structure": {"cell": {"a": 3.683, "c": 7.547}, "sites": [["Mn", "2a", 0, 0, 0], ["Fe", "4d", 0, 0.5, 0.25], ["Ru", "2b", 0, 0, 0.5]], "relaxed_in": "r²SCAN", "starting_structure": "a calculated one from the Alexandria database"}, "values": {"unscreened_plasma_energy_of_free_electrons_eV": 4.47, "least_unscreened_plasma_energy_over_polarisations_eV": 4.29, "polarisation_of_plasmon_and_onset": "none, as they are those of the mean ε", "lowest_plasmon_eV": 22.85, "interband_onset_eV": null, "reflectance_percent": {"450 nm": 65, "550 nm": 62, "633 nm": 58, "650 nm": 58}, "permittivity_at_633_nm": {"ε1": 12, "ε2": 35}, "interband_ε2": {"0.5 eV": 58, "0.75 eV": 58, "1 eV": 37, "1.25 eV": 26, "1.5 eV": 25, "2 eV": 35, "3 eV": 22, "5 eV": 8.1}, "colour_CIELAB": {"L*": 83, "a*": -2, "b*": -3, "C*": 3}, "sunlight_absorbed_by_an_opaque_piece_percent": 38, "daylight_through_a_10_nm_film_percent": 11, "width_of_hyperbolic_range_eV": 0.0, "absorption_of_a_small_sphere_in_water_um2_per_um3": {"400 to 700 nm": 8.1, "700 to 1350 nm": 4.3}, "mean_interband_ε2_from_800_to_2500_nm": 40}, "ground_state": {"method": "r²SCAN", "program": "dft", "energy_above_hull_meV_per_atom": 107, "magnetic_order": "ferrimagnetic"}, "notes_on_the_results": {"notes": ["The free electrons' plasma energy is 4.47 eV (4.6 across c and 4.3 along c). The mean ε₁ first rises through zero at 1.23 eV, but with an ε₂ of 27 that is too damped to count as a plasmon. The lowest zero that is sharp, or has little loss, is the plasmon at 22.85 eV.", "Up to 8 eV, the mean ε₂ of the transitions between bands has a local peak of 37 at 2.2 eV. It is already over 1 at 0.3 eV, the lowest energy that is looked at, so no onset is given. A clear window, in which it stays under 1 just above the plasmon, is looked for only where the plasmon lies under 5 eV.", "At 633 nm, depending on the polarisation, it reflects 60% across c and 54% along c, a contrast of 7 points by the unrounded values.", "The absorption of a small sphere of it in water has no strong, clear peak between 0.5 and 5 eV, but rises to 63 μm² per μm³ by 5 eV. The sphere's plasmon needs ε₁ near −3.5 and a small ε₂.", "From 2.23 eV to 2.46 eV, ε₁ is negative for one polarisation and positive for another, and that is the widest of several such stretches. But to count as hyperbolic it has to be larger in size than ε₂ in both, and no such range is 0.05 eV wide. Within that stretch it comes nearest at 2.39 eV, where ε is −4.3 + 36i across c and 4.7 + 39i along c."]}, "run_times": {"this_property": ["r²SCAN single point with independent-particle optics (4 atoms, 3,888 k-points, 972-point k-mesh for the optics, 71 bands, k·p interpolation between the k-points, spin-polarised): 85 s on 4 vCPUs (AMD EPYC)."]}}